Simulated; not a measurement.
{"subject": "Diffusion of one Ru adatom on W(110) with Cr in a quarter of its top layer", "series": ["Adatoms on W(110) with Cr in a quarter of its top layer, in which the adatom changes", "Ru adatoms on W(110), with a solute in a quarter of its top layer, in which the solute changes"], "substrate": "The cell has Cr₄W₆₀ and one adatom, in 10.93 × 10.93 Å at 109°, and is 22.2 Å high. It was cut from the bcc crystal (a = 3.154 Å in PBEsol), with close-packed rows along x, and its lowest 32 atoms are held. The added element's arrangement is a chosen model, p(2×2), and wasn't compared with others, such as mixed, clustered or misfitted ones. The clean slab was relaxed in each semilocal method, also from one random shake, which found nothing lower by over 0.02 eV. No other reconstruction was tried, whatever the real face does.", "method": {"PBEsol": "Plane-wave PAW in the DFT code, with a cutoff of 420 eV (the middle of a smooth one), 3 × 3 k-points centred on Γ, Gaussian smearing of 0.15 eV extrapolated to zero, and a dipole correction. Sites and saddles were run without spin, unless a test of each found a lower magnetic state. Each site and saddle is converged to 0.03 eV/Å on DFT's own forces, and each saddle's DFT curvature along its path is negative or nearly zero, unless a doubt says otherwise. Forces had an SCF tolerance of 1e-6 eV an atom, which is looser than the default. Each energy had the default, and the program's search for lower electronic states. In a magnetic slab that search keeps the order of the slab's moments.", "r²SCAN+rVV10": "Converged in the same way at its own lattice constant (+0.2%), with a cutoff of 510 eV. Its points began at PBEsol's, and it had no search of its own for other sites or paths.", "RPBE": "Converged in the same way at its own lattice constant (+1.4%), with a cutoff of 420 eV. Its points began at PBEsol's, and it had no search of its own for other sites or paths.", "search": "The learned potential PET-OMat-S v1.0.0, corrected to this case's 16 PBEsol points, proposed the structures. From 14 unlike places it found 2 sites and traced 5 paths between sites, and 5 exchanges with one surface atom, of which DFT followed the lowest if it came within about 0.6 eV of the hops. Every energy here is DFT's, but which sites a saddle joins, and the stability of each point in other directions, rest on that corrected potential. An exchange that DFT didn't follow can still end far below the adatom's lowest site.", "left_out": "The energies have no zero-point or thermal part, and no spin–orbit coupling. The cell is neutral, and the surface has no defects but those named."}, "known_errors": ["No measurement on a strained, capped, alloyed or partly covered metal was compared. Against 87 measured barriers on flat faces, mostly of metals, r²SCAN+rVV10's median error is 26% (0.08 eV), more often too high than too low, which misses our mark of 20%. Between cases that share an adatom or a substrate and differ by over 0.1 eV, it has the right order in 169 of 186 pairs, with a mean error of 47% of the mean difference. The measurements have errors too, and those of different laboratories sometimes differ severalfold. On the 67 that all three have, the median errors are 25% in r²SCAN+rVV10, 26% in PBEsol and 19% in RPBE.", "Against 26 measured adsorption energies of metal atoms, nearly all on metals, r²SCAN+rVV10's median error is 26% (0.53 eV; always guessing the measured median gives 15%), and it binds too strongly in 21. That misses our mark of 10%.", "A harder search from other starts, begun on another potential, was made for 24 random cases of this sort. It changed none of 31 barriers by over 0.03 eV, and 2 more had a value in only one of the searches. Rearranged structures are only met by chance, and it met one over 0.1 eV below the usual search's lowest in 1 of those cases. In one its lowest site was 1.6 eV (20%) higher.", "In 15 random cases on flat metals, two more layers with a finer k-mesh and more vacuum changed barriers by a mean of 0.01 eV (2% of their mean size) and at most 0.03 eV, and adsorption energies by a mean of 0.04 eV (1% or less of their mean size) and at most 0.14 eV. In 1 case the larger cell gave no barrier. In one more the two cells' lowest sites were unlike structures, 2.8 eV apart.", "In 11 random cases on flat metals, a wider cell changed barriers by a mean of 0.01 eV (3% of their mean size) and at most 0.07 eV, and adsorption energies by a mean of 0.04 eV (1% of their mean size) and at most 0.11 eV. In one more the two cells' lowest sites were unlike structures, 1.1 eV apart."], "meanings": "An adsorption energy is from the clean slab and the free atom, and is negative where the atom binds. A barrier for hopping is the highest saddle on the lowest route that was found from the adatom's lowest site to a copy of it, less that site's energy. A structure counts as rearranged, and not as a site, if an atom of the slab has left its place, or if the adatom lies over 2 Å below where it would touch the slab from above (by covalent radii).", "doubts": ["Some of these results are doubtful; see the notes after them."], "energies_eV": {"barrier for hopping, in the easiest direction": {"PBEsol": 1.14, "r²SCAN+rVV10": 0.858, "RPBE": 0.927}, "adsorption energy": {"PBEsol": -7.779, "r²SCAN+rVV10": -6.625, "RPBE": -6.235}}, "agreement_between_methods": ["The barrier for hopping spans 0.282 eV among these 3 methods, or 29% of their mean size.", "The adsorption energy spans 1.544 eV among these 3 methods, or 22% of their mean size.", "They agree on the sign of each energy that more than one of them gives."], "rates_per_second": {"about": "At 25, 100, 250 and 400 °C, for crossing one copy of that saddle from the site that its barrier counts from, by transition-state theory with no tunnelling or recrossing. Every method takes PBEsol's prefactors, which treat the adatom alone, on a held slab, as a quantum harmonic oscillator. The prefactors haven't been checked against measurements, and an error of 0.1 eV in a barrier changes a rate 49-fold at 25 °C and 5.6-fold at 400 °C.", "hopping, in the easiest direction": {"prefactor": "1.8e12, 1.8e12, 1.8e12, 1.8e12 (from vibrations of 2.4, 3.4 and 6.7 THz at the site, and 4.1 and 7.2 THz across the saddle)", "PBEsol": "9.8e-8, 7.3e-4, 1.9e1, 5.3e3", "r²SCAN+rVV10": "5.7e-3, 4.7e0, 9.9e3, 6.9e5", "RPBE": "3.9e-4, 5.5e-1, 2.1e3, 2.1e5", "fastest_over_slowest": "5.8e4, 6.4e3, 5.2e2, 1.3e2"}}, "routes_in_PBEsol": {"barrier for hopping, in the easiest direction": "Routes of this height span the whole plane. On the corrected potential one of them has 2 moves, of 2.5 and 3.0 Å, and advances by (-1.8, 5.2) Å."}, "sites_and_saddles_in_PBEsol": {"lowest site": {"place": "0.3 Å from a long bridge (the lattice's own site)", "nearest_neighbours_A": "1 Cr at 2.19, 1 W at 2.48, 2 W at 2.71", "height_over_the_clean_slab's_outermost_atom_A": 1.62, "most_displaced_atom_of_the_slab": "Cr, by 0.09 Å", "adatom's_Bader_charge_e": -0.6, "adatom's_Hirshfeld_moment_muB": 0.0, "change_in_the_work_function_eV": -0.25, "atoms_around_the_adatom_A": "Ru 0.00 0.00 0.00; Cr 0.79 1.12 -1.71; W -1.11 -1.57 -1.58; W 1.62 -1.51 -1.56; W -1.97 1.02 -1.56; W -0.16 -0.23 -3.74; W 3.48 1.06 -1.61; W -0.16 3.63 -1.61"}, "saddle of the hop": {"energy_over_the_lowest_site_eV": 1.14, "place": "a short bridge", "nearest_neighbours_A": "1 W at 2.33, 1 W at 2.34", "height_over_the_clean_slab's_outermost_atom_A": 1.84, "most_displaced_atom_of_the_slab": "W, by 0.10 Å", "adatom's_Bader_charge_e": -0.51, "adatom's_Hirshfeld_moment_muB": 0.0, "change_in_the_work_function_eV": -0.25, "adatom's_rough_share_of_the_motion_along_the_path": 0.94, "atoms_around_the_adatom_A": "Ru 0.00 0.00 0.00; W -0.56 1.35 -1.81; W 0.37 -1.40 -1.83; Cr 2.17 1.26 -1.92; W -2.36 -1.27 -1.79; W 3.08 -1.32 -1.82; Cr -3.31 1.31 -1.95; W 1.27 0.01 -3.96"}, "other site 1": {"energy_over_the_lowest_site_eV": 0.248, "place": "a long bridge (the lattice's own site)", "nearest_neighbours_A": "2 W at 2.37, 1 Cr at 2.79, 1 W at 2.82", "height_over_the_clean_slab's_outermost_atom_A": 1.76, "most_displaced_atom_of_the_slab": "Cr, by 0.09 Å", "adatom's_Bader_charge_e": -0.59, "adatom's_Hirshfeld_moment_muB": 0.0, "change_in_the_work_function_eV": -0.29, "atoms_around_the_adatom_A": "Ru 0.00 0.00 0.00; W 0.89 1.36 -1.73; W -0.99 -1.29 -1.73; Cr 1.75 -1.24 -1.79; W -1.85 1.31 -1.68; W -0.05 0.04 -3.89"}}, "clean_surface": {"work_function_eV": {"PBEsol": 4.81, "r²SCAN+rVV10": 4.91, "RPBE": 4.58}, "top_layer's_d_band_centre_from_the_Fermi_level_eV": {"PBEsol": {"Cr": -0.05, "W": -0.0}}, "largest_Hirshfeld_moment_of_an_atom_muB": {"PBEsol": 0.0, "r²SCAN+rVV10": 2.65, "RPBE": 1.55}}, "free_atom": {"moment_muB": {"PBEsol": 4.0, "r²SCAN+rVV10": 4.0, "RPBE": 4.0}}, "notes_on_the_results": {"doubts": ["The clean slab is magnetic in r²SCAN+rVV10 (up to 2.65 μB on an atom) and RPBE (up to 1.55 μB on an atom), but not in PBEsol. That magnetism may be an error of the functional, which its values then carry."]}, "run_times": ["r²SCAN+rVV10 relaxation of a bulk metal in the DFT code (1 atoms): 9 s on 8 vCPUs (AMD EPYC).", "r²SCAN+rVV10 relaxation of a clean slab (64 atoms): 578 s on 16 vCPUs (AMD EPYC).", "PBEsol relaxation of a bulk metal in the DFT code (1 atoms): 8 s on 8 vCPUs (AMD EPYC).", "PBEsol relaxation of a clean slab, 2 runs (64 atoms): 174 to 847 s each on 16 vCPUs (Intel Xeon).", "search for sites and paths on the learned potential PET-OMat-S v1.0.0 (65 atoms): 271 s on 8 vCPUs (AMD EPYC).", "PBEsol single points that steer the search in the DFT code, 5 runs (65 atoms): 95 to 413 s each on 16 vCPUs (AMD EPYC, AMD EPYC 9R45, Intel Xeon).", "search for sites and paths on the learned potential PET-OMat-S v1.0.0, corrected to the DFT points so far, 2 runs (65 atoms): 150 to 364 s each on 8 vCPUs (AMD EPYC).", "PBEsol points that settle a minimum, and its search for lower states, in the DFT code, 2 runs (65 atoms): 523 to 590 s each on 16 vCPUs (Intel Xeon).", "PBEsol points that settle a saddle, and its search for lower states, in the DFT code (65 atoms): 524 s on 16 vCPUs (Intel Xeon).", "PBEsol single point of a clean slab, with the search for lower states, in the DFT code (64 atoms): 390 s on 16 vCPUs (AMD EPYC).", "PBEsol states of a free atom in the DFT code (1 atoms): 14 s on 8 vCPUs (AMD EPYC).", "PBEsol single points for the adatom's vibrations in the DFT code, 2 runs (65 atoms): 153 to 154 s each on 16 vCPUs (AMD EPYC).", "r²SCAN+rVV10 single point of a clean slab, with the search for lower states, in the DFT code (64 atoms): 1,708 s on 16 vCPUs (Intel Xeon Platinum 8488C).", "r²SCAN+rVV10 states of a free atom in the DFT code (1 atoms): 43 s on 8 vCPUs (AMD EPYC).", "r²SCAN+rVV10 points that settle a minimum, and its search for lower states, in the DFT code, 2 runs (65 atoms): 1,476 to 1,948 s each on 16 vCPUs (AMD EPYC 9755).", "r²SCAN+rVV10 points that settle a saddle, and its search for lower states, in the DFT code (65 atoms): 1,280 s on 16 vCPUs (AMD EPYC).", "RPBE relaxation of a bulk metal in the DFT code (1 atoms): 7 s on 8 vCPUs (AMD EPYC).", "RPBE relaxation of a clean slab, 2 runs (64 atoms): 76 to 450 s each on 16 vCPUs (AMD EPYC, Intel Xeon 6975P-C).", "RPBE single point of a clean slab, with the search for lower states, in the DFT code (64 atoms): 443 s on 16 vCPUs (AMD EPYC).", "RPBE states of a free atom in the DFT code (1 atoms): 16 s on 8 vCPUs (AMD EPYC).", "RPBE points that settle a minimum, and its search for lower states, in the DFT code, 2 runs (65 atoms): 1,112 to 1,331 s each on 16 vCPUs (AMD EPYC, Intel Xeon).", "RPBE points that settle a saddle, and its search for lower states, in the DFT code (65 atoms): 796 s on 16 vCPUs (AMD EPYC)."]}